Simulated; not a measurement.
{"material": "amorphous SiO₂/largely crystalline HfO₂ with an oxide layer of 50% Ta and 50% Tl", "family": "dipole layers between amorphous silica and largely crystalline hafnia", "design": {"dopant": "Tl", "codopant": "Ta", "share": 50}, "added_cations_1e14_per_cm2": {"Ta": 3.63, "Tl": 3.63}, "method": "Learned potentials made this structure. NEP89 quenched the two films, and PET-MAD relaxed them, and then, with every mass set to 25 u, melted the middle of the stack at 5000 K, held it at 3200 K for 4.5 ps, cooled it to 1400 K in 9 ps and then to 100 K, and relaxed it. r²SCAN at 500 eV (PAW, Γ point, dipole correction) then relaxed it for up to 12 steps, towards 0.12 eV/Å. Atoms tagged 0 stayed where the potentials put them, and those tagged 2 moved as one body. The undoped stacks' and crystalline oxides' values were calculated beforehand in the DFT code, with the same PAW files. A threshold shift is the vacuum step of a blank, which is the same stack with a layer of HfO₂, less this stack's.", "check_against_measurements": "This method missed its check: for six elements, differences between mean shifts were 0.32 V off, where 0.25 was allowed and predicting no change gives 0.44. That supports a large change's direction, and not its size. The other quantities are unchecked. No measured shift was compared for Tl.", "limits": "There is no silicon channel, gate metal or fixed charge, and the layer was put at the interface by hand. The potentials have no explicit long-range electrostatics. PET-MAD's energies favour large dipoles more than r²SCAN's do, so it probably exaggerates differences between layers. The slab's free faces can set its gap. The melt's height is fixed by an assumed volume for each oxide, which the added thickness mostly repeats.", "note": "This is one small glass. Its step scatters from glass to glass by 0.6 to 1.2 V, depending on the layer, so only the mean of many is a prediction. A state's shares are as the DFT code divides it among the atoms, and another division would give other shares.", "zero_of_the_shifts": "The blank only adds HfO₂ to HfO₂, which should shift nothing, yet its vacuum step lies 0.26 ± 0.05 V from that of the stack with no layer, for an unknown cause. So the zero of these shifts is unsure by about that much, and those from the blank were mostly more negative than the measured ones.", "threshold_shift_of_all_cells_V": {"mean": -0.627, "standard_error": 0.073, "cells": 128, "mean_from_the_stack_with_no_layer": -0.362}, "r2SCAN": {"vacuum_step_hafnia_less_silica_eV": -0.581, "slab_gap_eV": 3.373, "highest_filled_state_shares": {"O": 0.74, "Si": 0.0, "Hf": 0.03, "Tl": 0.21, "Ta": 0.01}, "lowest_empty_state_shares": {"O": 0.34, "Si": 0.0, "Hf": 0.04, "Tl": 0.28, "Ta": 0.34}, "threshold_shift_V": -0.193, "largest_force_left_eV_per_angstrom": 0.117, "dopants": {"Ta": {"effective_coordination_number": 5.27, "oxygen_bond_angstrom": 1.955, "share_of_its_oxygens_on_Si": 0.05, "share_of_its_oxygens_on_Hf": 0.81}, "Tl": {"effective_coordination_number": 3.92, "oxygen_bond_angstrom": 2.638, "share_of_its_oxygens_on_Si": 0.27, "share_of_its_oxygens_on_Hf": 0.67}}, "Si_O_Si_bridges": 47, "oxygens_on_one_Si": 2, "O_O_bonds": 0}, "structure_from_the_learned_potentials": {"cell_angstrom": [10.5, 10.5, 30.0], "elements": "O O O O O O Si O O O O Si O Si O O O O O O Si Si O O O Si O O Si Si O O Si O O O Si Si O O O Si O Si O Si O O O O O Si Si Si O O Si Si O Si O Si O Si O O O Si O O O Si O O O Hf O O O Hf Hf Hf O O O Hf Hf O O O O O O O O O O O Hf O O Hf O Hf O Hf O O Hf Hf O O Hf O O Hf Hf Hf O O O O O Hf Hf Hf O O O O O O Hf O O O Hf Hf O O Hf Hf O O Tl O O O Tl O O Ta O Tl Ta Ta O O O O O Ta O Tl", "tags": "10001101011011010100010001101011110100110100101110011000110110110010001012112222121121221212222111111221211221212112211222212111121221121112221211111111111111111111", "positions_angstrom": [[0.504, 6.012, 12.884], [0.661, 9.747, 8.448], [6.392, 0.08, 6.183], [7.056, 6.276, 8.073], [9.132, 1.378, 12.349], [6.568, 4.505, 9.959], [3.548, 4.322, 8.695], [1.014, 0.823, 13.348], [1.014, 5.761, 5.825], [2.521, 8.421, 10.068], [6.692, 8.086, 13.716], [2.032, 4.522, 6.124], [3.884, 7.056, 11.846], [6.541, 9.464, 10.254], [0.21, 8.219, 6.33], [8.667, 2.145, 9.776], [8.786, 9.761, 7.173], [3.683, 5.429, 9.844], [6.623, 9.384, 8.598], [3.448, 2.837, 9.342], [7.683, 5.137, 9.004], [3.661, 8.555, 11.24], [4.848, 4.446, 7.726], [6.923, 8.059, 6.248], [3.56, 4.6, 5.472], [10.288, 6.154, 9.797], [5.024, 4.59, 12.035], [0.083, 6.417, 8.237], [1.764, 9.792, 9.607], [8.781, 2.547, 8.198], [7.275, 8.235, 11.042], [2.553, 4.632, 12.05], [1.454, 10.07, 12.417], [3.044, 9.635, 12.341], [0.452, 0.403, 6.07], [0.342, 3.346, 12.711], [10.4, 6.648, 6.627], [6.131, 1.59, 6.751], [0.544, 4.888, 10.484], [8.993, 7.628, 12.911], [1.228, 3.154, 5.675], [0.959, 4.679, 12.062], [7.602, 1.926, 7.31], [0.953, 1.858, 6.636], [0.071, 7.462, 10.731], [5.069, 4.354, 6.119], [8.724, 5.862, 9.989], [4.994, 9.246, 10.681], [7.201, 2.997, 11.888], [2.431, 1.623, 7.246], [10.278, 2.245, 7.69], [10.286, 1.964, 13.369], [8.009, 1.721, 11.211], [3.51, 1.493, 8.438], [5.62, 2.829, 5.799], [5.017, 1.381, 7.904], [7.46, 7.415, 12.45], [6.568, 4.473, 11.589], [8.871, 6.285, 6.14], [3.785, 5.46, 11.464], [0.995, 10.411, 10.9], [7.275, 6.494, 6.482], [7.252, 5.802, 12.236], [10.473, 7.446, 12.358], [2.263, 4.556, 7.736], [8.531, 4.134, 8.066], [7.099, 0.397, 10.854], [10.399, 9.663, 7.003], [6.222, 5.468, 5.727], [3.064, 0.186, 9.247], [0.773, 8.704, 12.981], [7.186, 9.444, 7.062], [2.234, 1.368, 18.954], [4.042, 10.207, 24.515], [0.48, 9.149, 20.522], [9.232, 7.886, 20.317], [9.278, 2.56, 22.514], [7.538, 7.767, 24.47], [7.544, 10.21, 24.518], [5.79, 3.808, 24.098], [5.908, 2.693, 20.381], [7.541, 1.149, 22.993], [4.009, 5.471, 17.097], [7.674, 3.912, 20.044], [4.04, 2.514, 24.465], [9.368, 2.28, 16.921], [4.044, 6.394, 22.992], [9.291, 0.03, 22.704], [0.345, 0.723, 17.195], [4.039, 4.957, 24.523], [2.194, 9.45, 18.733], [2.284, 2.554, 22.513], [0.545, 4.954, 24.528], [9.286, 7.808, 22.512], [5.793, 0.031, 22.701], [4.001, 9.09, 20.551], [5.654, 5.944, 14.67], [5.845, 6.327, 19.056], [2.356, 2.728, 20.415], [7.57, 9.115, 20.181], [0.522, 1.328, 20.773], [5.794, 9.059, 24.09], [5.787, 2.557, 22.51], [4.03, 5.289, 19.152], [7.54, 4.959, 24.527], [9.184, 2.642, 20.462], [9.339, 6.25, 18.889], [0.535, 2.512, 24.468], [9.288, 3.809, 24.102], [5.825, 7.933, 20.329], [5.793, 5.278, 22.708], [4.094, 1.362, 20.746], [7.541, 6.397, 22.998], [3.932, 6.603, 20.772], [9.828, 2.192, 14.907], [2.295, 9.056, 24.09], [0.545, 6.391, 22.995], [7.464, 10.051, 18.298], [5.603, 9.199, 18.648], [2.3, 7.803, 22.506], [7.534, 2.516, 24.47], [4.048, 7.765, 24.463], [9.293, 5.282, 22.715], [2.25, 8.026, 20.34], [4.041, 1.145, 22.99], [7.488, 5.259, 18.364], [0.429, 3.932, 20.606], [7.678, 1.081, 16.801], [2.06, 6.549, 18.848], [0.55, 7.762, 24.462], [7.747, 3.59, 17.17], [2.293, 5.276, 22.705], [9.292, 9.06, 24.095], [7.563, 1.536, 21.002], [4.673, 8.169, 16.001], [0.543, 10.203, 24.521], [6.022, 2.273, 17.135], [4.06, 0.075, 19.065], [4.12, 3.859, 20.627], [2.289, 0.028, 22.702], [0.54, 1.144, 22.995], [2.291, 3.808, 24.098], [5.526, 3.749, 18.52], [5.794, 7.806, 22.506], [2.184, 7.078, 16.055], [4.396, 0.95, 17.203], [10.277, 3.94, 17.966], [2.27, 4.115, 18.902], [9.808, 9.206, 15.784], [6.115, 1.2, 18.985], [2.801, 5.029, 14.664], [4.419, 4.806, 15.407], [7.369, 8.972, 16.566], [3.59, 10.215, 15.268], [6.351, 7.615, 15.594], [0.538, 0.108, 19.072], [9.255, 1.405, 18.9], [9.496, 9.305, 18.556], [0.512, 6.578, 20.821], [7.219, 6.33, 16.732], [5.097, 3.035, 15.526], [0.578, 5.221, 19.207], [7.584, 6.737, 20.916], [2.237, 2.516, 16.596]]}, "structure_after_r2SCAN": {"cell_angstrom": [10.5, 10.5, 30.0], "elements": "O O O O O O Si O O O O Si O Si O O O O O O Si Si O O O Si O O Si Si O O Si O O O Si Si O O O Si O Si O Si O O O O O Si Si Si O O Si Si O Si O Si O Si O O O Si O O O Si O O O Hf O O O Hf Hf Hf O O O Hf Hf O O O O O O O O O O O Hf O O Hf O Hf O Hf O O Hf Hf O O Hf O O Hf Hf Hf O O O O O Hf Hf Hf O O O O O O Hf O O O Hf Hf O O Hf Hf O O Tl O O O Tl O O Ta O Tl Ta Ta O O O O O Ta O Tl", "tags": "10001101011011010100010001101011110100110100101110011000110110110010001012112222121121221212222111111221211221212112211222212111121221121112221211111111111111111111", "positions_angstrom": [[0.46, 5.949, 12.872], [0.661, 9.747, 8.448], [6.392, 0.08, 6.183], [7.056, 6.276, 8.073], [9.141, 1.284, 12.28], [6.58, 4.417, 9.901], [3.548, 4.322, 8.695], [1.032, 0.773, 13.311], [1.014, 5.761, 5.825], [2.535, 8.392, 10.038], [6.553, 7.727, 13.651], [2.032, 4.522, 6.124], [3.896, 7.009, 11.839], [6.522, 9.374, 10.245], [0.21, 8.219, 6.33], [8.652, 2.091, 9.753], [8.786, 9.761, 7.173], [3.676, 5.468, 9.798], [6.623, 9.384, 8.598], [3.448, 2.837, 9.342], [7.683, 5.137, 9.004], [3.655, 8.506, 11.23], [4.848, 4.446, 7.726], [6.923, 8.059, 6.248], [3.56, 4.6, 5.472], [10.28, 6.11, 9.784], [4.97, 4.466, 11.904], [0.083, 6.417, 8.237], [1.778, 9.77, 9.595], [8.781, 2.547, 8.198], [7.178, 8.078, 10.988], [2.504, 4.641, 11.959], [1.443, 9.999, 12.407], [3.023, 9.542, 12.357], [0.452, 0.403, 6.07], [0.294, 3.278, 12.686], [10.4, 6.648, 6.627], [6.131, 1.59, 6.751], [0.472, 4.808, 10.465], [8.924, 7.534, 12.81], [1.228, 3.154, 5.675], [0.916, 4.61, 12.041], [7.602, 1.926, 7.31], [0.953, 1.858, 6.636], [0.106, 7.405, 10.71], [5.069, 4.354, 6.119], [8.707, 5.88, 9.982], [4.972, 9.224, 10.669], [7.13, 2.846, 11.834], [2.431, 1.623, 7.246], [10.278, 2.245, 7.69], [10.272, 1.862, 13.315], [8.001, 1.614, 11.171], [3.51, 1.493, 8.438], [5.62, 2.829, 5.799], [5.017, 1.381, 7.904], [7.399, 7.229, 12.374], [6.528, 4.325, 11.524], [8.871, 6.285, 6.14], [3.77, 5.43, 11.414], [1.002, 10.355, 10.892], [7.275, 6.494, 6.482], [7.266, 5.61, 12.176], [10.43, 7.385, 12.324], [2.263, 4.556, 7.736], [8.531, 4.134, 8.066], [7.131, 0.269, 10.847], [10.399, 9.663, 7.003], [6.222, 5.468, 5.727], [3.064, 0.186, 9.247], [0.703, 8.654, 12.948], [7.186, 9.444, 7.062], [2.108, 0.644, 18.697], [3.885, 9.522, 24.22], [0.362, 8.479, 20.275], [9.09, 7.218, 20.03], [9.121, 1.876, 22.218], [7.381, 7.082, 24.174], [7.387, 9.525, 24.223], [5.632, 3.124, 23.802], [5.748, 2.033, 20.107], [7.384, 0.465, 22.698], [3.831, 4.819, 16.836], [7.457, 3.242, 19.8], [3.882, 1.83, 24.17], [9.117, 1.618, 16.763], [3.887, 5.71, 22.697], [9.134, -0.654, 22.409], [0.141, 0.085, 16.971], [3.881, 4.273, 24.228], [2.039, 8.735, 18.413], [2.127, 1.87, 22.217], [0.387, 4.269, 24.232], [9.129, 7.124, 22.217], [5.636, -0.653, 22.405], [3.837, 8.435, 20.274], [5.429, 5.452, 14.431], [5.658, 5.626, 18.793], [2.203, 2.037, 20.139], [7.447, 8.448, 19.966], [0.333, 0.667, 20.428], [5.636, 8.375, 23.795], [5.63, 1.873, 22.214], [3.846, 4.603, 18.882], [7.382, 4.274, 24.232], [9.032, 1.973, 20.114], [9.234, 5.545, 18.604], [0.377, 1.827, 24.173], [9.131, 3.124, 23.807], [5.676, 7.243, 20.051], [5.636, 4.594, 22.413], [3.947, 0.689, 20.472], [7.384, 5.713, 22.702], [3.794, 5.947, 20.496], [9.757, 1.98, 14.838], [2.138, 8.372, 23.795], [0.388, 5.707, 22.7], [7.368, 9.452, 18.136], [5.498, 8.55, 18.444], [2.143, 7.119, 22.21], [7.376, 1.831, 24.175], [3.891, 7.08, 24.168], [9.135, 4.597, 22.42], [2.125, 7.355, 20.066], [3.884, 0.461, 22.695], [7.341, 4.604, 18.149], [0.346, 3.281, 20.531], [7.482, 0.436, 16.493], [1.916, 5.827, 18.65], [0.392, 7.078, 24.167], [7.531, 2.941, 16.951], [2.135, 4.592, 22.41], [9.135, 8.376, 23.8], [7.398, 0.881, 20.707], [4.53, 7.554, 15.94], [0.385, 9.519, 24.226], [5.81, 1.598, 16.839], [3.948, -0.59, 18.805], [3.915, 3.198, 20.364], [2.132, -0.656, 22.406], [0.383, 0.459, 22.7], [2.133, 3.123, 23.803], [5.268, 3.033, 18.247], [5.636, 7.122, 22.21], [1.722, 6.112, 15.866], [4.218, 0.242, 16.883], [9.867, 3.009, 18.202], [2.027, 3.404, 18.606], [9.671, 8.443, 15.694], [5.924, 0.54, 18.698], [2.606, 4.285, 14.467], [4.276, 4.205, 15.148], [7.278, 8.323, 16.433], [2.954, 9.23, 15.426], [6.183, 7.042, 15.462], [0.416, -0.594, 18.812], [8.915, 0.551, 18.668], [9.388, 8.558, 18.31], [0.338, 5.902, 20.56], [7.054, 5.676, 16.509], [4.981, 2.457, 15.235], [0.414, 4.513, 19.105], [7.446, 6.038, 20.576], [2.074, 1.803, 16.28]]}, "run_times": ["melt and quench of 2 cells with the learned potential PET-MAD, 64 runs (164 atoms): 2,117 to 5,622 s each on 4 vCPUs (AMD EPYC, Intel Xeon).", "r²SCAN relaxation, 128 runs (164 atoms): 115 to 777 s each on 16 vCPUs (AMD EPYC, Intel Xeon).", "HSE06 single point, 4 runs (164 atoms): 643 to 810 s each on 16 vCPUs (AMD EPYC)."]}